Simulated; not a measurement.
{"step": "Ti(CH3CH(CH3)O)* → Ti* + CH3CH(CH3)O*", "face": "γ-TiAl(110)", "about": "Part of a network of reactions for the thermal atomic layer deposition of TiAl on itself. The slab was cut from the crystal at rev-vdW-DF2's lattice (a = 2.808, c = 4.064 Å), and is 8.4 Å thick, with its lowest 57% of atoms held and Al outermost. Its indices are those of the usual four-atom cell, whose a is √2 times that one. In rev-vdW-DF2 it had the lowest surface energy, by only 1 to 3%, of 8 endings of 5 low-index faces that aren't polar, each in its smallest cell, at chemical potentials midway between those of the film's equilibria with its two neighbouring solids. In rev-vdW-DF2's tests of this slab with Cl, CO and an adatom, a finer k-mesh than the energies' moved an energy of adsorption by up to 0.02 eV (1.3%), a wider cell (where the site was the same) by 0.02 eV (1.4%), and more held layers by 0.09 eV (6.0%), where the percentages are of those energies' mean size. The film is taken to be this form of the crystal, though it may grow in another, or be amorphous. The clean slab has no moment in rev-vdW-DF2, but r²SCAN+rVV10 has a magnetic state that is 5 meV an atom lower, which isn't used.", "method": "Plane-wave PAW DFT in our DFT code. rev-vdW-DF2 made the structures and vibrations, from starts that learned potentials proposed, and r²SCAN+rVV10, optB88-vdW and RPBE are single points on those structures. optB88-vdW is close kin to rev-vdW-DF2, so their agreement shows little, and RPBE has no dispersion, so it binds large fragments too weakly. A star marks what is adsorbed. Each fragment is alone in its cell on a clean face, where a film that grows is crowded and rough. Energies are electronic, with no zero-point energy unless they say so. The slab is Al48Ti36, with its lowest 48 atoms held, in a cell of 1.37 nm² by 27.5 Å, with a dipole correction. Its k-mesh is 2×2 shifted for structures and 3×3 for energies, which are extrapolated from a Gaussian smearing of 0.2 eV. Each energy had a search for lower electronic states. rev-vdW-DF2's also tested for a magnet, and the other methods have spin only where it found one. Wavenumbers are with the slab held still, so by the reduced mass the stretch of a bond to one of its atoms is too low, by up to about half where that atom is much the lighter. Reactants and products are each at their lowest found, and apart, from runs that aren't among those timed here. Atoms count as bonded within 1.22 times the sum of their covalent radii plus 0.1 Å, and hollows of different stacking aren't told apart.", "search": "The learned potential PET-MAD began 18 scans and 40 guesses with the bonds half made, and refined the lowest, which it also tried at 24 other places. Another learned potential climbed from 32 copies of the lowest tops. DFT tried 4 of the lowest paths, and a lower one may exist. Moves between sites and conformers are taken to be faster than the step. One calculator jumped between all these structures, which is the likely cause of any warning on its trajectory's energy.", "known_errors": ["Against 15 barriers of small molecules on Ru, Rh, Ir and NiAl, derived from measurements (three are those of functionals that match molecular beams, one of them RPBE), the mean absolute error was 0.41 eV (46% of the mean size) in rev-vdW-DF2, 0.50 (55%) in r²SCAN+rVV10, 0.35 (39%) in optB88-vdW and 0.16 (18%) in RPBE. On average rev-vdW-DF2 put the 7 from the gas 0.56 eV (77%) too low, the 5 splittings on the surface 0.29 eV (31%) too low and the 3 recombinations 0.28 eV (22%) too high. In rev-vdW-DF2, 29 differences between them of over 0.2 eV (0.87 on average) were 58% off, and 86% had the right sign. So rev-vdW-DF2 missed our pass mark (0.2 eV and 25%, with differences under 50% off and 85% right in sign). RPBE met it. Trends between faces are barely tested. No measured case had a halogen, a precursor or a large ligand, or was on Mo or a silicide.", "In all 26 whole reactions that were checked against tabulated enthalpies (of metal halides, carbonyls and RuO₄), all four methods put the way from the gaseous precursor to the film too far uphill, by a mean 1.6 to 1.9 eV a molecule (47% to 57% of the mean size). Their spread doesn't show this error, and how it's shared among the steps is unknown.", "A random 162 steps were searched again on PET-MAD alone, about three times as hard and from another seed. In rev-vdW-DF2 its top was over 0.1 eV lower (about 14% of a typical barrier) in 24, and that much higher in 11. Only 10 of the lower ones were converged saddles that lead to the products, and those were at most 0.5 eV lower.", "As a test of the program alone, VASP made r²SCAN+rVV10 single points on the same structures for 1099 steps of smaller fragments without spin. Its barriers differed from our DFT code's by a mean 0.004 eV (0.6% of their mean size), and by at most 0.03."], "outcome": "The top is a saddle that was converged on DFT's forces, with a negative curvature along its mode. DFT relaxations from its two sides gave the structures before and after it. Those could stop at 0.05 eV/Å, so either may be a shelf and no true minimum.", "top_above_the_reactants_eV": {"rev-vdW-DF2": 1.06, "r²SCAN+rVV10": 1.18, "optB88-vdW": 1.05, "RPBE": 1.11, "range": "0.13 eV, 12% of their mean size (0.13 eV without RPBE)"}, "reaction_energy_eV": {"rev-vdW-DF2": 0.64, "r²SCAN+rVV10": 0.74, "optB88-vdW": 0.63, "RPBE": 0.74, "range": "0.11 eV, 16% of their mean size (0.11 eV without RPBE)", "signs": "agree"}, "rates": {"about": "By transition-state theory, at kT/h over the highest in free energy of the top and the two sides, with no tunnelling, diffusion or count of equivalent paths. Where two fragments meet, a constant is per site, and is to be multiplied by both coverages. The adsorbate's atoms vibrate harmonically on a rigid slab, with imaginary modes and those under 50 cm⁻¹ raised to that, which understates the entropy of what is loosely bound.", "°C": [200, 300, 400], "forward": {"rev-vdW-DF2_zero_point_change_to_the_top_eV": -0.03, "rev-vdW-DF2_prefactor_over_the_top_at_300_°C_per_s": "4.6e+12", "log10_rate_constant_per_s": {"rev-vdW-DF2": [1.7, 3.6, 5.0], "r²SCAN+rVV10": [0.3, 2.5, 4.0], "optB88-vdW": [1.7, 3.7, 5.0], "RPBE": [1.1, 3.1, 4.6], "range": [1.4, 1.2, 1.0], "range_without_RPBE": [1.4, 1.2, 1.0]}}, "backward": {"rev-vdW-DF2_zero_point_change_to_the_top_eV": -0.03, "rev-vdW-DF2_prefactor_over_the_top_at_300_°C_per_s": "4.3e+12", "log10_rate_constant_per_s": {"rev-vdW-DF2": [8.5, 9.2, 9.7], "r²SCAN+rVV10": [8.1, 8.9, 9.5], "optB88-vdW": [8.4, 9.2, 9.7], "RPBE": [8.9, 9.5, 10.0], "range": [0.8, 0.6, 0.5], "range_without_RPBE": [0.4, 0.3, 0.2]}}}, "in_rev-vdW-DF2": {"apart": {"Ti(CH3CH(CH3)O)*": "Ti to 4 Al and 1 Ti; O to 1 Al", "Ti*": "Ti to 4 Al and 1 Ti", "CH3CH(CH3)O*": "O to 2 Al"}, "along_the_path": {"before": {"eV_against_the_top_on_the_structures_mesh": -1.03, "parting_Ti1–O12_Å": 2.0, "bonded": "Ti to 4 Al and 1 Ti; O to 1 Al"}, "top": {"eV_against_the_top_on_the_structures_mesh": 0.0, "parting_Ti1–O12_Å": 2.78, "bonded": "Ti to 4 Al and 1 Ti; O to 2 Al"}, "after": {"eV_against_the_top_on_the_structures_mesh": -0.2, "parting_Ti1–O12_Å": 3.73, "bonded": "Ti to 4 Al and 1 Ti; O to 2 Al"}}, "at_the_top": {"bonds_to_the_slab_Å": {"Ti1–Ti(s)": [2.45], "Ti1–Al(s)": [2.7, 2.71, 2.81, 2.84], "O12–Al(s)": [1.89, 2.23]}, "own_bonds_Å": {"C2–C6": 1.52, "C6–C8": 1.52, "C6–O12": 1.46}, "bader_charge_e": -0.39, "bader_charges_e": {"Ti1": 0.56, "C2": -0.01, "C6": 0.45, "C8": 0.02, "O12": -1.4}, "work_function_eV": {"clean": 4.29, "with_it": 3.55}, "d_band_centre_of_the_bonded_atoms_when_clean_eV": 1.13, "moment_of_the_cell_μB": 0.63, "largest_move_of_a_slab_atom_Å": 0.2, "wavenumbers_cm-1": "144i 47 62 80 112 157 182 194 225 252 299 386 434 525 793 898 903 916 1073 1122 1150 1302 1323 1338 1363 1425 1432 1439 1451 2866 2879 2930 2945 2995 2996 3011", "structure_Å": "Ti1 0.00 0.00 1.05; C2 1.72 0.98 3.52; H3 1.85 0.02 2.98; H4 2.20 0.86 4.51; H5 0.64 1.18 3.70; C6 2.34 2.13 2.73; H7 3.41 1.91 2.56; C8 2.19 3.47 3.43; H9 2.67 4.27 2.85; H10 2.66 3.44 4.43; H11 1.12 3.72 3.55; O12 1.67 2.19 1.44; Ti(s) -0.02 -0.22 -1.39; Al(s) -2.12 -1.59 0.05; Al(s) 2.08 -1.60 0.03; Al(s) -2.20 1.18 0.01; Al(s) 2.18 1.14 -0.06; Al(s) 1.95 3.91 0.05"}}, "doubts": ["Some of these results are doubtful; see the notes after them."], "notes_on_the_results": {"doubts": ["Ti(CH3CH(CH3)O)* has a moment, but r²SCAN+rVV10 would make the whole slab a magnet. So that method ran without spin, and its energy includes rev-vdW-DF2's change with spin, of -0.02 eV.", "Ti* has a moment, but r²SCAN+rVV10 would make the whole slab a magnet. So that method ran without spin, and its energy includes rev-vdW-DF2's change with spin, of -0.03 eV.", "The top has a moment, but r²SCAN+rVV10 would make the whole slab a magnet. So that method ran without spin, and its energy includes rev-vdW-DF2's change with spin, of -0.05 eV."]}, "run_times": ["a search for a fragment's poses with the learned potential PET-MAD (96 atoms): 716 s on 16 vCPUs (AMD EPYC).", "a search for a step's saddles with the learned potential PET-MAD (96 atoms): 1,020 s on 16 vCPUs (AMD EPYC).", "rev-vdW-DF2 search for a saddle and its ends in our DFT code, with the learned potential PET-MAD choosing the steps, 2 runs (96 atoms): 694 to 1,419 s each on 16 vCPUs (AMD EPYC).", "rev-vdW-DF2 relaxation of a slab in our DFT code (84 atoms): 24 s on 16 vCPUs (AMD EPYC).", "rev-vdW-DF2 single point on a slab in our DFT code, with a search for lower electronic states, 4 runs (84 to 96 atoms): 22 to 373 s each on 16 vCPUs (AMD EPYC).", "r²SCAN+rVV10 single point on a slab in our DFT code, with a search for lower electronic states, 2 runs (84 to 96 atoms): 122 to 161 s each on 16 vCPUs (AMD EPYC).", "optB88-vdW single point on a slab in our DFT code, with a search for lower electronic states, 2 runs (84 to 96 atoms): 37 to 310 s each on 16 vCPUs (AMD EPYC).", "RPBE single point on a slab in our DFT code, with a search for lower electronic states, 2 runs (84 to 96 atoms): 27 to 364 s each on 16 vCPUs (AMD EPYC).", "searches for saddles and their ends with a learned potential, and not DFT (96 atoms): 30 s on one shared H100.", "rev-vdW-DF2 force constants of an adsorbate by finite differences in our DFT code, 2 runs (96 atoms): 1,904 to 2,364 s each on 16 vCPUs (Intel Xeon)."]}